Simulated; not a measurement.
{"formula": "C16H17NO5S", "space_group": "P-1", "property": "electric field gradients and quadrupole couplings", "method": {"name": "r²SCAN+rVV10", "program": "dft", "known_error": "In our tests on 74 crystals, 83 quadrupole couplings of various elements lay typically 10% from the measured ones, and within 25% four times in five, though small ones can be far off."}, "notes": ["The gradients are for atoms at rest. Vzz is the tensor's principal value of largest size. A coupling is the size of eQVzz/h, for the isotope's tabulated quadrupole moment Q (Stone, IAEA, INDC(NDS)-0833, 2021). A site's number counts its element's sites in the structure's order.", "Our tests had no ²H, and no ¹⁴N in a molecule. Where water or a CH₃, NH₃ or NH₄ group turns, a measured coupling is an average, and can be far smaller.", "The remaining notes are on the crystal's structure and ground state.", "In a crystal of molecules, the gap in r²SCAN+rVV10 was typically 35 to 45% narrower than by G₀W₀ in our tests."], "caution": "Some of these results are doubtful; see the notes after them.", "values": {"sites": {"C1": {"Vzz_1e21_V_per_m2": -2.34, "asymmetry": 0.15}, "C2": {"Vzz_1e21_V_per_m2": 2.99, "asymmetry": 0.19}, "C3": {"Vzz_1e21_V_per_m2": 2.85, "asymmetry": 0.07}, "C4": {"Vzz_1e21_V_per_m2": 3.02, "asymmetry": 0.21}, "C5": {"Vzz_1e21_V_per_m2": 0.86, "asymmetry": 0.16}, "C6": {"Vzz_1e21_V_per_m2": 5.3, "asymmetry": 0.09}, "C7": {"Vzz_1e21_V_per_m2": 2.98, "asymmetry": 0.79}, "C8": {"Vzz_1e21_V_per_m2": 2.5, "asymmetry": 0.38}, "C9": {"Vzz_1e21_V_per_m2": 2.87, "asymmetry": 0.89}, "C10": {"Vzz_1e21_V_per_m2": 3.07, "asymmetry": 0.09}, "C11": {"Vzz_1e21_V_per_m2": 3.45, "asymmetry": 0.19}, "C12": {"Vzz_1e21_V_per_m2": -1.92, "asymmetry": 0.42}, "C13": {"Vzz_1e21_V_per_m2": 5.7, "asymmetry": 0.15}, "C14": {"Vzz_1e21_V_per_m2": -3.19, "asymmetry": 0.02}, "C15": {"Vzz_1e21_V_per_m2": 0.81, "asymmetry": 0.29}, "C16": {"Vzz_1e21_V_per_m2": 0.83, "asymmetry": 0.68}, "H1": {"Vzz_1e21_V_per_m2": 2.8, "asymmetry": 0.04, "isotope": "2H", "quadrupole_coupling_size_MHz": 0.194, "highest_NQR_line_MHz": 0.147}, "H2": {"Vzz_1e21_V_per_m2": 2.82, "asymmetry": 0.06, "isotope": "2H", "quadrupole_coupling_size_MHz": 0.195, "highest_NQR_line_MHz": 0.149}, "H3": {"Vzz_1e21_V_per_m2": 2.69, "asymmetry": 0.08, "isotope": "2H", "quadrupole_coupling_size_MHz": 0.186, "highest_NQR_line_MHz": 0.143}, "H4": {"Vzz_1e21_V_per_m2": 2.76, "asymmetry": 0.07, "isotope": "2H", "quadrupole_coupling_size_MHz": 0.19, "highest_NQR_line_MHz": 0.146}, "H5": {"Vzz_1e21_V_per_m2": 2.78, "asymmetry": 0.03, "isotope": "2H", "quadrupole_coupling_size_MHz": 0.192, "highest_NQR_line_MHz": 0.146}, "H6": {"Vzz_1e21_V_per_m2": 2.69, "asymmetry": 0.08, "isotope": "2H", "quadrupole_coupling_size_MHz": 0.186, "highest_NQR_line_MHz": 0.143}, "H7": {"Vzz_1e21_V_per_m2": 2.86, "asymmetry": 0.05, "isotope": "2H", "quadrupole_coupling_size_MHz": 0.198, "highest_NQR_line_MHz": 0.151}, "H8": {"Vzz_1e21_V_per_m2": 2.83, "asymmetry": 0.04, "isotope": "2H", "quadrupole_coupling_size_MHz": 0.195, "highest_NQR_line_MHz": 0.148}, "H9": {"Vzz_1e21_V_per_m2": 2.61, "asymmetry": 0.08, "isotope": "2H", "quadrupole_coupling_size_MHz": 0.18, "highest_NQR_line_MHz": 0.139}, "H10": {"Vzz_1e21_V_per_m2": 2.83, "asymmetry": 0.02, "isotope": "2H", "quadrupole_coupling_size_MHz": 0.196, "highest_NQR_line_MHz": 0.148}, "H11": {"Vzz_1e21_V_per_m2": 2.8, "asymmetry": 0.01, "isotope": "2H", "quadrupole_coupling_size_MHz": 0.194, "highest_NQR_line_MHz": 0.146}, "H12": {"Vzz_1e21_V_per_m2": 2.68, "asymmetry": 0.08, "isotope": "2H", "quadrupole_coupling_size_MHz": 0.185, "highest_NQR_line_MHz": 0.143}, "H13": {"Vzz_1e21_V_per_m2": 2.76, "asymmetry": 0.07, "isotope": "2H", "quadrupole_coupling_size_MHz": 0.191, "highest_NQR_line_MHz": 0.146}, "H14": {"Vzz_1e21_V_per_m2": 2.78, "asymmetry": 0.04, "isotope": "2H", "quadrupole_coupling_size_MHz": 0.192, "highest_NQR_line_MHz": 0.146}, "H15": {"Vzz_1e21_V_per_m2": 2.8, "asymmetry": 0.04, "isotope": "2H", "quadrupole_coupling_size_MHz": 0.193, "highest_NQR_line_MHz": 0.147}, "H16": {"Vzz_1e21_V_per_m2": 2.8, "asymmetry": 0.03, "isotope": "2H", "quadrupole_coupling_size_MHz": 0.193, "highest_NQR_line_MHz": 0.146}, "H17": {"Vzz_1e21_V_per_m2": 2.77, "asymmetry": 0.04, "isotope": "2H", "quadrupole_coupling_size_MHz": 0.192, "highest_NQR_line_MHz": 0.146}, "O1": {"Vzz_1e21_V_per_m2": -14.5, "asymmetry": 0.02, "isotope": "17O", "quadrupole_coupling_size_MHz": 8.97, "highest_NQR_line_MHz": 2.69}, "O2": {"Vzz_1e21_V_per_m2": 14.5, "asymmetry": 0.31, "isotope": "17O", "quadrupole_coupling_size_MHz": 9.0, "highest_NQR_line_MHz": 2.65}, "O3": {"Vzz_1e21_V_per_m2": 14.8, "asymmetry": 0.27, "isotope": "17O", "quadrupole_coupling_size_MHz": 9.13, "highest_NQR_line_MHz": 2.7}, "O4": {"Vzz_1e21_V_per_m2": -14.5, "asymmetry": 0.02, "isotope": "17O", "quadrupole_coupling_size_MHz": 8.97, "highest_NQR_line_MHz": 2.69}, "O5": {"Vzz_1e21_V_per_m2": 15.6, "asymmetry": 0.34, "isotope": "17O", "quadrupole_coupling_size_MHz": 9.64, "highest_NQR_line_MHz": 2.83}, "N": {"Vzz_1e21_V_per_m2": -8.56, "asymmetry": 0.15, "Vzz_axis": "towards a neighbouring C", "isotope": "14N", "quadrupole_coupling_size_MHz": 4.23, "highest_NQR_line_MHz": 3.33}, "S": {"Vzz_1e21_V_per_m2": -18.9, "asymmetry": 0.29, "isotope": "33S", "quadrupole_coupling_size_MHz": 31.7, "highest_NQR_line_MHz": 16.1}}}, "structure": {"cell": {"a": 8.055, "b": 8.479, "c": 12.553, "alpha": 101.74, "beta": 105.89, "gamma": 101.29}, "sites": [["C", "2i", 0.0185, 0.1817, 0.1133], ["C", "2i", 0.018, 0.2561, 0.0243], ["C", "2i", 0.1414, 0.7181, 0.0373], ["C", "2i", 0.1363, 0.8706, 0.8602], ["C", "2i", 0.1197, 0.381, 0.7706], ["C", "2i", 0.2071, 0.4744, 0.7018], ["C", "2i", 0.1801, 0.1017, 0.4248], ["C", "2i", 0.2349, 0.279, 0.4196], ["C", "2i", 0.2599, 0.4143, 0.524], ["C", "2i", 0.2936, 0.8418, 0.9216], ["C", "2i", 0.2978, 0.7633, 0.0097], ["C", "2i", 0.2544, 0.316, 0.324], ["C", "2i", 0.2869, 0.907, 0.5218], ["C", "2i", 0.3058, 0.4784, 0.3116], ["C", "2i", 0.3783, 0.946, 0.6494], ["C", "2i", 0.4649, 0.7231, 0.0712], ["H", "2i", -0.0202, 0.3166, 0.722], ["H", "2i", 0.1451, 0.6597, 0.1069], ["H", "2i", 0.1391, 0.5665, 0.675], ["H", "2i", 0.1321, 0.9296, 0.7908], ["H", "2i", 0.1257, 0.4704, 0.8486], ["H", "2i", 0.1432, 0.8518, 0.4961], ["H", "2i", 0.1407, 0.293, 0.005], ["H", "2i", 0.1885, 0.2885, 0.7948], ["H", "2i", 0.3484, 0.5386, 0.7477], ["H", "2i", 0.3135, 0.0243, 0.6952], ["H", "2i", 0.3698, 0.8304, 0.6753], ["H", "2i", 0.346, 0.8286, 0.4716], ["H", "2i", 0.4144, 0.8774, 0.9], ["H", "2i", 0.4437, 0.5874, 0.0536], ["H", "2i", 0.4998, 0.7699, 0.1642], ["H", "2i", 0.5192, 1.0128, 0.673], ["H", "2i", 0.4238, 0.2262, 0.9564], ["O", "2i", 0.0308, 0.0107, 0.3742], ["O", "2i", 0.1958, 0.3522, 0.5979], ["O", "2i", 0.3159, 0.0671, 0.4931], ["O", "2i", 0.3257, 0.5608, 0.5366], ["O", "2i", 0.3625, 0.2127, 0.1458], ["N", "2i", 0.3477, 0.6025, 0.2885], ["S", "2i", 0.2233, 0.1496, 0.1948]], "relaxed_in": "r²SCAN+rVV10", "starting_structure": "a measured one from the Crystallography Open Database"}, "ground_state": {"method": "r²SCAN+rVV10", "program": "dft", "energy_above_hull_meV_per_atom": 260, "magnetic_order": "none"}, "notes_on_the_results": {"notes": ["By Löwdin's projections, N's p orbital along the axis of Vzz holds 1.49 electrons, and the two across it 1.08 each on average. These counts move charge from anions to cations, so they compare only between sites with like neighbours, and to about 0.03 electron. In our tests such counts followed large changes of a gradient, but not always those of about 10%.", "Where the asymmetry is near 1, Vzz's sign and axis say little.", "The remaining notes are on the crystal's structure and ground state.", "The crystal's relaxation moved far from the starting structure.", "Its volume ends 8% smaller than in the measured structure from which it began. The calculation leaves out thermal and zero-point expansion."]}, "run_times": {"this_property": ["r²SCAN+rVV10 single point with electric field gradients (80 atoms, 60 k-points): 28 s on 16 vCPUs (AMD EPYC).", "r²SCAN+rVV10 single point (80 atoms, 60 k-points): 44 s on 16 vCPUs (AMD EPYC).", "Together these used 19 vCPU-minutes."]}}